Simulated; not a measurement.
{"formula": "C9H3DyO6", "space_group": "P4_322", "property": "electric field gradients and quadrupole couplings", "method": {"name": "r²SCAN+rVV10", "program": "our DFT code", "known_error": "In our tests on 74 crystals, 83 quadrupole couplings of various elements lay typically 10% from the measured ones, and within 25% four times in five, though small ones can be far off."}, "notes": ["The gradients are for atoms at rest. Vzz is the tensor's principal value of largest size. A coupling is the size of eQVzz/h, for the isotope's tabulated quadrupole moment Q (Stone, IAEA, INDC(NDS)-0833, 2021). A site's number counts its element's sites in the structure's order.", "Our tests had no ²H. Where water or a CH₃, NH₃ or NH₄ group turns, a measured coupling is an average, and can be far smaller.", "Any hyperfine field from the 4f moments of Dy is left out.", "The remaining notes are on the crystal's structure and ground state.", "Dy is calculated as trivalent, with its 4f electrons held in the core, so their moment and levels are left out. Its PAW file is pslibrary's, regenerated with an added f projector that was set by agreement with VASP.", "The gap in r²SCAN+rVV10 is usually too narrow, but the 4f levels that are left out, above all Pr's and Tb's, can really lie inside a wide gap, and make the real one narrower still."], "caution": "Some of these results are doubtful; see the notes after them.", "values": {"sites": {"Dy": {"Vzz_1e21_V_per_m2": null}, "H1": {"Vzz_1e21_V_per_m2": 2.89, "asymmetry": 0.04, "isotope": "2H", "quadrupole_coupling_size_MHz": 0.2, "highest_NQR_line_MHz": 0.152}, "H2": {"Vzz_1e21_V_per_m2": 2.82, "asymmetry": 0.03, "isotope": "2H", "quadrupole_coupling_size_MHz": 0.195, "highest_NQR_line_MHz": 0.148}, "C1": {"Vzz_1e21_V_per_m2": 3.78, "asymmetry": 0.02}, "C2": {"Vzz_1e21_V_per_m2": 2.48, "asymmetry": 0.36}, "C3": {"Vzz_1e21_V_per_m2": 3.8, "asymmetry": 0.44}, "C4": {"Vzz_1e21_V_per_m2": 2.21, "asymmetry": 0.56}, "C5": {"Vzz_1e21_V_per_m2": 3.97, "asymmetry": 0.1}, "C6": {"Vzz_1e21_V_per_m2": 3.84, "asymmetry": 0.49}, "O1": {"Vzz_1e21_V_per_m2": -12.0, "asymmetry": 0.55, "Vzz_axis": "at 85° to its shortest bond (to C)", "isotope": "17O", "quadrupole_coupling_size_MHz": 7.43, "highest_NQR_line_MHz": 2.12}, "O2": {"Vzz_1e21_V_per_m2": -12.9, "asymmetry": 0.65, "Vzz_axis": "at 87° to its shortest bond (to C)", "isotope": "17O", "quadrupole_coupling_size_MHz": 7.98, "highest_NQR_line_MHz": 2.24}, "O3": {"Vzz_1e21_V_per_m2": -11.5, "asymmetry": 0.9, "Vzz_axis": "at 89° to its shortest bond (to C)", "isotope": "17O", "quadrupole_coupling_size_MHz": 7.12, "highest_NQR_line_MHz": 1.92}}}, "structure": {"cell": {"a": 10.287, "c": 13.755}, "sites": [["Dy", "4c", 0.1214, 0.1214, 0.625], ["H", "4a", 0, 0.1127, 0], ["H", "8d", 0.0715, 0.4733, 0.8536], ["C", "4a", 0, 0.2177, 0], ["C", "4a", 0, 0.4872, 0], ["C", "4a", 0, 0.6323, 0], ["C", "8d", 0.0381, 0.2847, 0.917], ["C", "8d", 0.0402, 0.4201, 0.9174], ["C", "8d", 0.0728, 0.2105, 0.8282], ["O", "8d", 0.0826, 0.2688, 0.7482], ["O", "8d", 0.0864, 0.3117, 0.5494], ["O", "8d", 0.0883, 0.0888, 0.4155]], "relaxed_in": "r²SCAN+rVV10", "starting_structure": "a measured one from the Crystallography Open Database"}, "ground_state": {"method": "r²SCAN+rVV10", "program": "our DFT code", "energy_above_hull_meV_per_atom": 190, "magnetic_order_without_4f_moments": "none"}, "notes_on_the_results": {"notes": ["In 10²¹ V/m², Vzz comes out as −19.4 (asymmetry 0.11) at Dy. That isn't given as a value, since the 4f electrons are frozen as a round shell, which leaves out their own gradient.", "By Löwdin's projections, O1's p orbital along the axis of Vzz holds 1.79 electrons, and the two across it 1.50 each on average; O2's p orbital along the axis of Vzz holds 1.81 electrons, and the two across it 1.51 each on average; O3's p orbital along the axis of Vzz holds 1.81 electrons, and the two across it 1.53 each on average. These counts move charge from anions to cations, so they compare only between sites with like neighbours, and to about 0.03 electron. In our tests such counts followed large changes of a gradient, but not always those of about 10%.", "Where the asymmetry is near 1, Vzz's sign and axis say little."]}, "run_times": {"this_property": ["Our DFT code, r²SCAN+rVV10 single point with electric field gradients (76 atoms, 36 k-points): 57 s on 16 vCPUs (AMD EPYC).", "Our DFT code, r²SCAN+rVV10 single point (76 atoms, 36 k-points): 86 s on 16 vCPUs (AMD EPYC).", "Together these used 38 vCPU-minutes."]}}